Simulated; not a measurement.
{"formula": "BaAg2AsSe4", "space_group": "I222", "property": "optical response and colour of a metal", "method": {"name": "r²SCAN+rVV10", "program": "dft", "known_error": "In our tests on 21 metals, its reflectance near 633 nm missed the measured one by 4 percentage points in the median, but by 19 to 28 in copper, TiN and AuAl₂, and in an earlier test by 38 in VN."}, "notes": ["The spectrum is that of independent particles, without local fields or spin–orbit coupling. The free electrons' damping isn't calculated, but taken as 0.1 eV. The transitions between bands are smeared by 0.1 eV, and their lifetimes, which would smooth peaks and dips, are left out.", "A reflectance is a flat surface's at normal incidence, and the colour is that of its mirror reflection in daylight. They and ε are means over polarisations. The film is free-standing and has that mean ε, and the sunlight is AM1.5G. The sphere is far smaller than the wavelength, and a value for a range is a mean over photon energy. The dip is the lowest clear local minimum from 390 to 750 nm, and its place is only rough.", "r²SCAN+rVV10 puts the filled d bands of Ag too high, so any transitions from them begin too low, in a true metal by some tenths of an eV.", "The lowest plasmon is taken as the first energy at which ε₁ rises through zero with an ε₂ under 2, or under 5 if that zero is sharp. The strongest peak of energy loss can lie far higher."], "structure": {"cell": {"a": 6.982, "b": 7.41, "c": 8.281}, "sites": [["Ag", "4i", 0, 0, 0.3199], ["Ba", "2b", 0.5, 0, 0], ["As", "2d", 0, 0.5, 0], ["Se", "8k", 0.1975, 0.3018, 0.1724]], "relaxed_in": "r²SCAN+rVV10", "starting_structure": "a calculated one from the Alexandria database"}, "values": {"unscreened_plasma_energy_of_free_electrons_eV": 1.85, "least_unscreened_plasma_energy_over_polarisations_eV": 1.55, "polarisation_of_plasmon_and_onset": "along b", "lowest_plasmon_eV": 0.57, "interband_onset_eV": 0.7, "width_of_clear_window_above_plasmon_eV": 0.13, "reflectance_percent": {"450 nm": 24, "550 nm": 30, "633 nm": 34, "650 nm": 35}, "permittivity_at_633_nm": {"ε1": 7.3, "ε2": 9.3}, "dip_in_reflectance": {"wavelength_nm": 430, "reflectance_percent": 23}, "interband_ε2": {"0.5 eV": 0.38, "0.75 eV": 1.1, "1 eV": 1.6, "1.25 eV": 3.5, "1.5 eV": 3.9, "2 eV": 9.0, "3 eV": 3.9, "5 eV": 6.5}, "colour_CIELAB": {"L*": 62, "a*": 0, "b*": 9, "C*": 9}, "sunlight_absorbed_by_an_opaque_piece_percent": 70, "daylight_through_a_10_nm_film_percent": 49, "width_of_hyperbolic_range_eV": 0.0, "absorption_of_a_small_sphere_in_water_um2_per_um3": {"400 to 700 nm": 12, "700 to 1350 nm": 2.5}, "mean_interband_ε2_from_800_to_2500_nm": 2.1}, "ground_state": {"method": "r²SCAN+rVV10", "program": "dft", "energy_above_hull_meV_per_atom": 86, "magnetic_order": "none"}, "notes_on_the_results": {"notes": ["The free electrons' plasma energy is 1.85 eV (1.9 along a, 2.1 along b and 1.5 along c). The plasmon is given for light polarised along b, where the crystal conducts best. With the transitions between bands, the lowest plasmon lies at 0.57 eV, where that polarisation's ε₁ rises through zero and ε₂, with the free electrons' part, is 2.6. With such a loss a zero counts only if its width is under a fifth of its energy, and this one's width is 0.11 eV, which depends on the assumed damping. By axis, the lowest plasmons are: none under 8 eV (a zero at 0.53 eV is too damped) along a, 0.57 eV along b and none under 8 eV (a zero at 0.48 eV is too damped) along c.", "Up to 8 eV, the mean ε₂ of the transitions between bands has local peaks of 9.9 at 1.8 eV, 9.6 at 4.4 eV and 7.4 at 5.7 eV. For light polarised along b, the ε₂ of the transitions between bands first reaches 1 at 0.70 eV. It stays under 1 from the plasmon up to 0.70 eV, which is a clear window of 0.13 eV.", "At 633 nm, by axis, ε is 7.3 + 9.3i along a, 8.0 + 12i along b and 6.4 + 6.1i along c. Depending on the polarisation, it reflects 35% along a, 40% along b and 28% along c, a contrast of 12 points.", "Between 0.5 and 5 eV, a small sphere of it in water absorbs with its most prominent peak at 0.50 eV, where its cross-section for each volume is 11 μm² per μm³ and ε is −3.9 + 3.5i for the polarisation that absorbs most. By 5 eV that cross-section has risen further, to 43. The sphere's plasmon needs ε₁ near −3.5 and a small ε₂.", "From 5.78 eV to 6.00 eV, ε₁ is negative for one polarisation and positive for another, and that is the widest of several such stretches. But to count as hyperbolic it has to be larger in size than ε₂ in both, and no such range is 0.05 eV wide. Within that stretch it comes nearest at 5.88 eV, where ε is −0.59 + 6.8i along a, −0.50 + 7.1i along b and 4.2 + 5.8i along c."]}, "run_times": {"this_property": ["r²SCAN+rVV10 single point with independent-particle optics (8 atoms, 288 k-points, 144-point k-mesh for the optics, 128 bands, k·p interpolation between the k-points): 2.0 min on 4 vCPUs (Intel Xeon)."]}}